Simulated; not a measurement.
{"formula": "KPd2Se3", "space_group": "R-3m", "property": "Bader charges", "method": {"name": "r²SCAN+rVV10, with Bader's analysis of the density", "program": "our DFT code", "known_error": "In our tests on over 100 crystals, our DFT code's and VASP's mean charges of an element differed by 0.01 e in the median, and by about 0.3 e at most, in perchlorates, where our DFT code's match a calculation with all the electrons."}, "notes": ["Sites are numbered by element in the order of the structure's list, and are given only where an element's atoms differ by 0.05 e or more.", "A Bader charge is not an oxidation state: in a salt it's usually smaller, and in an alloy it also counts how the atoms share the space.", "Our own script averages the atoms' charges, and gives any maximum of the density on a bond between two like atoms of a non-metal or metalloid to those atoms."], "caution": "The crystal's structure or ground state is in some doubt; see the notes after the results.", "structure": {"cell": {"a": 7.286, "c": 19.276}, "sites": [["K", "6c", 0, 0, 0.2005], ["Pd", "3a", 0, 0, 0], ["Pd", "9e", 0.5, 0, 0], ["Se", "18h", 0.1629, 0.8371, 0.5991]], "relaxed_in": "r²SCAN+rVV10", "starting_structure": "a calculated one, made by putting other elements into a structure from the Materials Project or the Crystallography Open Database and relaxing it with the learned potential PET-OMat"}, "values": {"mean_charges_e": {"K": 0.82, "Pd": 0.16, "Se": -0.38}, "charges_of_unlike_sites_e": {"Pd1": 0.31, "Pd2": 0.12}, "mean_basin_volumes_Å3": {"K": 21.8, "Pd": 18.8, "Se": 29.4}}, "ground_state": {"method": "r²SCAN+rVV10", "program": "our DFT code", "energy_above_hull_meV_per_atom": 0, "magnetic_order": "none"}, "notes_on_the_results": {"notes": ["The remaining notes are on the crystal's structure and ground state.", "At its size, the gap in r²SCAN+rVV10 is typically 20 to 40% too narrow, by our tests, and can be under half the real one."]}, "run_times": {"this_property": ["Our DFT code, r²SCAN+rVV10 single point with Bader charges (12 atoms, 5×5×5 k-mesh): 92 s on 4 vCPUs (Intel Xeon)."]}}